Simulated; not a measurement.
{"step": "SiHCl3* → SiCl3* + H*", "covered_by": "Cl*, 10 in the cell, or 8.5 a nm²", "face": "CoSi(100)", "about": "Part of a network of reactions for the thermal atomic layer deposition of CoSi on itself. The slab was cut from the crystal at rev-vdW-DF2's lattice (a = 4.419 Å), and is 7.5 Å thick, with its lowest 50% of atoms held and Co and Si outermost. In rev-vdW-DF2 it had the lowest surface energy, by only 1 to 3%, of 29 endings of 6 low-index faces that aren't polar, each in its smallest cell, at chemical potentials midway between those of the film's equilibria with its two neighbouring solids. In rev-vdW-DF2's tests of this slab with Cl, CO and an adatom, a finer k-mesh than the energies' moved an energy of adsorption by up to 0.008 eV (0.5%), a wider cell (where the site was the same) by 0.005 eV (0.3%), and more held layers by 0.01 eV (0.7%), where the percentages are of those energies' mean size. The clean slab has no moment in rev-vdW-DF2, but r²SCAN+rVV10 has a magnetic state that is 20 meV an atom lower, which isn't used.", "method": "Plane-wave PAW DFT in our DFT code. rev-vdW-DF2 made the structures and vibrations, from starts that learned potentials proposed, and r²SCAN+rVV10, optB88-vdW and RPBE are single points on those structures. optB88-vdW is close kin to rev-vdW-DF2, so their agreement shows little. RPBE has no dispersion, so it binds large fragments too weakly, to the slab and to each other. A star marks what is adsorbed. Energies are electronic, with no zero-point energy unless they say so. PET-MAD ran with D3 dispersion. The slab is Co48Si48, with its lowest 48 atoms held, in a cell of 1.17 nm² by 27.5 Å, with a dipole correction. Its k-mesh is 2×2 shifted for structures and 3×3 for energies, which are extrapolated from a Gaussian smearing of 0.2 eV. Each energy had a search for lower electronic states. rev-vdW-DF2's also tested for a magnet, and the other methods have spin only where it found one. In a bond or a structure the slab's atoms are marked (s) and the layer's (l), and z is from the slab's highest atom under the layer alone. Atoms count as bonded within 1.22 times the sum of their covalent radii plus 0.1 Å, and hollows of different stacking aren't told apart. Wavenumbers are with the slab held still, so by the reduced mass the stretch of a bond to one of its atoms is too low, by up to about half where that atom is much the lighter. The layer is held still too, so the stretch of a heavy atom's bond to one of its light atoms can be several times too low. The layer's copies are spectators, and whatever the equation names is added to them. Every structure has that same count, which stay whole on the slab but are arranged anew, and its energy is taken against the layer alone, as its own search arranged it, which needn't be the lowest way. What is added can squeeze the spectators into the rest of a small cell, which can cost more than on a wide face at this coverage. Only a metal atom that is added, bare or in a complex, may bond to spectators, and not if one of its ligands is their like. Any other bond to one counts as another species, and so as another step. Whether such a layer would form, or last at a process's temperature, isn't tested here. Each reactant and product is at its lowest found, in a cell of its own with the whole layer. But SiHCl3* was sought by landing the free molecule, so a lower form may lie behind a barrier. A path may pass through such a form, and the values still count from the given one.", "the_layer_alone_in_rev-vdW-DF2": {"copies_by_their_bonds": {"Cl to 1 Co and 1 Si": 8, "Cl to 1 Si": 2}, "it_rebuilds_the_face": "It moves atoms of the slab by up to about 1.1 Å."}, "search": "The learned potential PET-MAD began 18 scans and 40 guesses with the bonds half made, tried tops in 112 further arrangements of the spectators, and refined the lowest. DFT tried 2 of its lowest paths, and a lower one may exist. Moves between sites, of the spectators too, are taken to be faster than the step.", "known_errors": ["Against 15 barriers of small molecules on Ru, Rh, Ir and NiAl, derived from measurements (three are those of functionals that match molecular beams, one of them RPBE), the mean absolute error was 0.41 eV (46% of the mean size) in rev-vdW-DF2, 0.50 (55%) in r²SCAN+rVV10, 0.35 (39%) in optB88-vdW and 0.16 (18%) in RPBE. On average rev-vdW-DF2 put the 7 from the gas 0.56 eV (77%) too low, the 5 splittings on the surface 0.29 eV (31%) too low and the 3 recombinations 0.28 eV (22%) too high. In rev-vdW-DF2, 29 differences between them of over 0.2 eV (0.87 on average) were 58% off, and 86% had the right sign. So rev-vdW-DF2 missed our pass mark (0.2 eV and 25%, with differences under 50% off and 85% right in sign). RPBE met it. Trends between faces are barely tested. No measured case had a halogen, a precursor or a large ligand, or was on Mo or a silicide.", "That check is of clean faces. Among spectators only two values were checked, water's binding among O on Ru and CO's barrier to burning among O on Rh (with 0.44 of a layer, against the measured 0.5), and the mean absolute error was 0.18 eV (20% of the mean size) in rev-vdW-DF2, 0.33 (37%) in r²SCAN+rVV10, 0.18 (21%) in optB88-vdW and 0.27 (30%) in RPBE. These are too few for a pass.", "A lower arrangement may exist. A fragment that is no step's reactant has seldom had such a start.", "Of 161 random states and tops on covered faces, a search twice as long from another seed found one lower by over 0.1 eV for 29 (18%), by 1.12 eV at most, and only a higher one for 25. It found one for 1 of the 2 that had none.", "In 14 random cases with no spin in the narrower cells, VASP's r²SCAN+rVV10 gave the saddles' heights over their two ends within 0.008 eV of this program's on average (1.0% of their mean size), and 0.04 eV at worst."], "outcome": "The top is a saddle that was converged on DFT's forces, with a negative curvature along its mode. DFT relaxations from its two sides gave the structures before and after it. Those could stop at 0.05 eV/Å, so either may be a shelf and no true minimum.", "top_above_the_reactants_eV": {"covered": {"r²SCAN+rVV10": 1.85, "optB88-vdW": 2.49, "RPBE": 3.58}, "clean": {"r²SCAN+rVV10": -0.05, "optB88-vdW": 0.15, "RPBE": 0.04}}, "top_above_the_free_molecule_eV": {"covered": {"r²SCAN+rVV10": 1.48, "optB88-vdW": 2.0, "RPBE": 3.79, "signs": "agree"}, "clean": {"r²SCAN+rVV10": -1.32, "optB88-vdW": -1.04, "RPBE": 0.04}}, "rise_of_the_top_from_the_clean_face_eV": {"r²SCAN+rVV10": 2.79, "optB88-vdW": 3.04, "RPBE": 3.75, "signs": "agree"}, "rates": {"about": "By transition-state theory, at kT/h over the highest in free energy of the top and the two sides, with no tunnelling, diffusion or count of equivalent paths. Where two fragments meet, a constant is per site, and is to be multiplied by both coverages. The adsorbate's atoms vibrate harmonically on a rigid slab, with imaginary modes and those under 50 cm⁻¹ raised to that, which understates the entropy of what is loosely bound. They leave out the layer's own vibrations and the entropy of its arrangements. The products apart have no energy here, so no rise to them is counted.", "°C": [200, 300, 400], "forward": {"rev-vdW-DF2_zero_point_change_to_the_top_eV": -0.1, "rev-vdW-DF2_prefactor_over_the_top_at_300_°C_per_s": "3.4e+11", "log10_rate_constant_per_s": {"rev-vdW-DF2": [-7.8, -4.4, -2.0], "r²SCAN+rVV10": [-7.2, -3.9, -1.5], "optB88-vdW": [-13.9, -9.4, -6.3], "RPBE": [-25.7, -19.1, -14.5], "range": [18.5, 15.2, 13.0], "range_without_RPBE": [6.7, 5.5, 4.8]}}, "from_the_gas": {"about": "Of an ideal gas that is trapped at every collision, and then either leaves or takes this step, on 15 sites a nm². It assumes a free way to where the path begins, which may be a ready hole in the layer, so the real chance may be orders of magnitude lower.", "collisions_per_site_and_s_at_10_Pa": [6900.0, 6300.0, 5800.0], "log10_chance_per_collision_if_the_way_in_is_free": {"rev-vdW-DF2": [-20.7, -17.7, -15.6], "r²SCAN+rVV10": [-19.8, -17.0, -15.0], "optB88-vdW": [-25.4, -21.6, -18.9], "RPBE": [-44.4, -37.3, -32.3], "range": [24.6, 20.3, 17.3], "range_without_RPBE": [5.6, 4.6, 3.9]}}}, "in_rev-vdW-DF2": {"apart": {"SiHCl3*": "it lies clear of the slab", "H*": "H to 2 Co"}, "along_the_path": {"before": {"eV_against_the_top_on_the_structures_mesh": -0.16, "parting_Si2–H3_Å": 1.82, "bonded": "Si to 1 Co; H to 1 Co; Cl to 1 Si"}, "top": {"eV_against_the_top_on_the_structures_mesh": 0.0, "parting_Si2–H3_Å": 2.46, "bonded": "Si to 1 Co; H to 1 Co; Cl to 1 Si"}, "after": {"eV_against_the_top_on_the_structures_mesh": -0.02, "parting_Si2–H3_Å": 2.68, "bonded": "Si to 1 Co; H to 2 Co; Cl to 1 Si"}}, "at_the_top": {"bonds_to_the_slab_Å": {"Si2–Co(s)": [2.3], "H3–Co(s)": [1.54], "Cl5–Si(s)": [2.46]}, "own_bonds_Å": {"Cl1–Si2": 2.08, "Si2–Cl4": 2.08, "Si2–Cl5": 2.21}, "bader_charge_e": -0.26, "bader_charges_e": {"Cl1": -0.68, "Si2": 1.93, "H3": -0.15, "Cl4": -0.7, "Cl5": -0.66}, "work_function_eV": {"the_layer_alone": 5.66, "with_it": 6.07}, "wavenumbers_cm-1": "415i 54 79 100 131 140 146 175 207 267 314 386 489 498 1693", "to_the_nearest_spectators_Å": ["H3–Cl(l) 2.51", "Cl1–Cl(l) 2.95", "Cl4–Cl(l) 3.09"]}}, "notes": ["SiHCl3* is bound differently on the clean face (Si to 1 Co; Cl to 1 Co (×2)), so the two faces' values are of unlike states.", "On the clean face, the Si–H distance is already 1.96 Å in the minimum before the saddle, which is past what counts as a bond. ", "Where a top lies below the reactants or the products, the barrier is only the rise to the higher of those.", "In RPBE the reactant lies above the free molecule at this structure, so barriers and rates from that state mean little there."], "doubts": ["The barrier to getting through the layer from the gas has no estimate here, and may be what limits this step.", "Some of these results are doubtful; see the notes after them."], "notes_on_the_results": {"doubts": ["SiHCl3*, with the layer, moves an atom of the slab by about 1.15 Å, so it doesn't simply lie on the face as that was cut.", "In rev-vdW-DF2 4 of 5 starts of SiHCl3* on the clean face didn't stay as they were. The lowest of those became SiCl3* + H*, 0.54 eV below the given state, which may be short-lived.", "On PET-MAD 16 of 112 starts of SiHCl3* on the clean face broke up, so it may split as it lands. Its state is only the lowest that stayed whole.", "H*, with the layer, moves an atom of the slab by about 1.17 Å, so it doesn't simply lie on the face as that was cut."]}, "run_times": ["a search for a fragment's layers with the learned potential PET-MAD (114 atoms): 3,923 s on 16 vCPUs (AMD EPYC).", "anneals by molecular dynamics, and relaxations with a learned potential, and not DFT (106 atoms): 85 s on one shared H100.", "relaxations with a learned potential, and not DFT (106 atoms): 1 s on one shared H100.", "rev-vdW-DF2 relaxation of a slab in our DFT code, 5 runs (106 atoms): 100 to 386 s each on 16 vCPUs (AMD EPYC).", "rev-vdW-DF2 single point on a slab in our DFT code, with a search for lower electronic states, 4 runs (106 to 111 atoms): 41 to 1,914 s each on 16 vCPUs (AMD EPYC, Intel Xeon).", "a search for a fragment's poses with the learned potential PET-MAD (101 atoms): 1,091 s on 16 vCPUs (AMD EPYC).", "a search for a step's saddles with the learned potential PET-MAD, 2 runs (101 to 111 atoms): 974 to 3,580 s each on 16 vCPUs (AMD EPYC, Intel Xeon).", "a search for a fragment's poses among spectators with the learned potential PET-MAD (111 atoms): 1,781 s on 16 vCPUs (AMD EPYC).", "rev-vdW-DF2 search for a saddle and its ends in our DFT code, with the learned potential PET-MAD choosing the steps (111 atoms): 9,824 s on 16 vCPUs (Intel Xeon).", "r²SCAN+rVV10 single point on a slab in our DFT code, with a search for lower electronic states, 2 runs (106 to 111 atoms): 275 to 417 s each on 16 vCPUs (AMD EPYC, Intel Xeon).", "optB88-vdW single point on a slab in our DFT code, with a search for lower electronic states, 2 runs (106 to 111 atoms): 95 to 152 s each on 16 vCPUs (AMD EPYC, Intel Xeon).", "RPBE single point on a slab in our DFT code, with a search for lower electronic states, 2 runs (106 to 111 atoms): 65 to 211 s each on 16 vCPUs (AMD EPYC, Intel Xeon).", "rev-vdW-DF2 force constants of an adsorbate by finite differences in our DFT code (111 atoms): 1,506 s on 16 vCPUs (Intel Xeon)."]}